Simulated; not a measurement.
{"formula": "Sc2Ni3IrSi4", "space_group": "P-4m2", "property": "orbital make-up of the electronic states", "method": {"name": "r²SCAN, with Löwdin's projections of the states", "program": "our DFT code", "known_error": "In our tests on 61 crystals, our DFT code and VASP agreed within 0.05 eV on a centre and 1 point on a share nine times in ten, but another choice of orbitals often changes a share by 10 to 60% of itself, and typically moves a centre by 0.1 eV, or by 0.3 for an early metal's d and 0.7 for a metal's p."}, "notes": ["Our DFT code projects the states on free atoms' orbitals, made orthogonal by Löwdin's method, and our own script averages over energy, so counts and shares are approximate.", "A shell's centre is the mean energy of the middle 80% of its filled states, over all its element's atoms, and its marks are the means around their 10% and 90% points. Its count includes its share of the bonds, so a formally empty shell has one too.", "Energies are from the Fermi level, and states are counted down to −12 eV, or −17 for Sc 3d and Si 3p. A shell may have gaps between its marks, so its centre is a mean and needn't be a level. Weight in a distant band can pull a mark far out, and the centre too.", "Densities of states are of both spins, and are converged to about 5%, except beside narrow peaks and in dips. Those at the Fermi level are averaged over about 0.1 eV, so beside a steep edge they take in its tail.", "The rest of the states lies in shells that aren't named, such as most elements' outer s, or in no orbital, as between the atoms. Most metals' empty p shells aren't projected on, so their neighbours' counts and shares take in part of that weight.", "The d shell of Sc is wide enough to take in part of the neighbours' states, so its weight in the filled states and at the Fermi level can be too high.", "These states are calculated without spin–orbit coupling, which would split Ir 5d."], "values": {"filled_shells": {"Sc 3d": {"electrons_per_atom": 1.9, "centre_eV": -2.41, "lower_mark_eV": -6.9, "upper_mark_eV": -0.3}, "Ni 3d": {"electrons_per_atom": 8.9, "centre_eV": -2.78, "lower_mark_eV": -4.5, "upper_mark_eV": -1.5}, "Ir 5d": {"electrons_per_atom": 8.1, "centre_eV": -3.9, "lower_mark_eV": -6.3, "upper_mark_eV": -1.6}, "Si 3p": {"electrons_per_atom": 3.1, "centre_eV": -4.26, "lower_mark_eV": -7.7, "upper_mark_eV": -1.1}}, "states_at_the_fermi_level_per_eV_per_atom": 0.37, "mean_states_per_eV_per_atom_in_ranges_from_the_fermi_level": {"−1.5 to 0 eV": 0.5, "−0.3 to 0 eV": 0.36, "0 to 0.3 eV": 0.4, "0 to 1.5 eV": 0.45}, "shares_at_the_fermi_level_percent": {"Sc 3d": 34, "Si 3p": 23, "Ni 3d": 22, "Ir 5d": 10, "the rest": 11}, "states_at_the_fermi_level_per_eV_per_atom_of_its_element": {"Sc 3d": 0.63, "Ni 3d": 0.28, "Ir 5d": 0.37, "Si 3p": 0.21}}, "structure": {"cell": {"a": 3.815, "c": 9.635}, "sites": [["Sc", "2g", 0, 0.5, 0.2592], ["Ni", "1a", 0, 0, 0], ["Ni", "2g", 0, 0.5, 0.6278], ["Ir", "1b", 0.5, 0.5, 0], ["Si", "1c", 0.5, 0.5, 0.5], ["Si", "1d", 0, 0, 0.5], ["Si", "2g", 0, 0.5, 0.857]], "relaxed_in": "r²SCAN", "starting_structure": "a calculated one from the Alexandria database"}, "ground_state": {"method": "r²SCAN", "program": "our DFT code", "energy_above_hull_meV_per_atom": 0, "magnetic_order": "none"}, "notes_on_the_results": {"notes": ["Within 1.5 eV of the Fermi level the density of states, per eV and atom and averaged over about 0.1 eV, is highest (0.69) at the lower end of that range. Within 1.5 eV of the Fermi level it is lowest (0.32) at the upper end of that range."]}, "run_times": {"this_property": ["Our DFT code, r²SCAN single point with density of states (10 atoms, 324 k-points, 2,023-point k-mesh for the density of states): 29 s on 16 vCPUs (AMD EPYC)."]}}